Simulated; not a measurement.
{"conductor": "Rh (fcc)", "boundary": "Σ21 (4-21)[11-2] symmetric tilt boundary", "disorientation_deg": 44.4, "series": ["The resistance of grain boundaries in Rh (fcc): symmetric tilt about [11-2]", "The resistance of the Σ21 (4-21)[11-2] symmetric tilt boundary in cubic conductors"], "method": "Landauer transmission at zero bias between two semi-infinite perfect crystals, from plane-wave PAW DFT in our DFT code, in r²SCAN, PBEsol and LAK (the meta-GGA of Lebeda, Aschebrock and Kümmel), all on one structure. The junction's potential comes from a slab of 115 atoms, with about 15 Å or more of each crystal, k-points that span 38 Å or more, a Gaussian smearing of 0.1 eV and no search for lower electronic states. The program then solved that slab again with Fermi–Dirac occupations at 300 K, on k-points that it chose for an error of 1% in the resistance (110 inequivalent ones in r²SCAN, where the table of runs counts the first run's). Each crystal's potential comes from a bulk run of its own. The plane waves fade out smoothly around 450 eV in r²SCAN, 360 eV in PBEsol and 570 eV in LAK. The conductance per area, G, is averaged over the electrons' energies at 300 K, with the atoms at rest, and is summed over 418 inequivalent k-points in r²SCAN, which the program refined. With G₁ and G₂ the perfect crystals' ballistic conductances, the specific resistance is 1/G − (1/G₁ + 1/G₂)/2, a formula that takes the arriving electrons' directions to be randomised. 1 fΩ m² is 10⁻¹⁵ Ω m².", "structure_found_by": "The clean boundary is flat, ordered and at 0 K. 1,056 trials on interatomic potentials, ranked by the learned potential PET-MAD, proposed its forms. r²SCAN relaxed the best in a periodic bicrystal, whose boundaries are about 12 Å apart, and this is the lowest that ended soundly, or the simplest that ties with it. It was then set between two perfect crystals at r²SCAN's lattice, which were held at the offset of that bicrystal's grains, and r²SCAN relaxed the 18 Å between them again, in a slab with about 7 Å or more of each.", "tests": "On 15 ordered grain boundaries in 11 conductors, 25 Å of each crystal in the slab changed the resistance by at most 0.5%. Relaxing a region about 10 Å thicker around each of those boundaries changed its resistance by at most 2%. As a second code, SIESTA with TBtrans repeated 200 of our smaller ordered boundaries in PBEsol, on the same structures and by the same formula. Of those, 95 had a guest, and 183 were drawn at random. It gave no result on 2 more. Our DFT code's whole resistance differed from SIESTA's by a median 1.3%, and by at most 20%.", "lab_check": "This method missed its lab check. As a share of what measured polycrystals show for each boundary crossed, which is itself uncertain by up to twofold, the median resistance of clean coincidence boundaries was about 90% in Al, 20% in Cu and 20% in Ni. Against less certain measurements it was about 50% in Au and 80% in Mo. Aluminium's coherent twin resisted 9 times as much as in its one measurement, in each of two programs. Earlier studies by this method missed too, as real boundaries in bulk metals resisted more than the calculated ones.", "results": {"r²SCAN": {"specific_resistance_fOhm_m2": 0.316, "conductance_per_fOhm_m2": 1.347, "perfect_crystal's_ballistic_conductance_per_fOhm_m2": 2.35, "percent_of_channels_reflected": 42.6, "program's_estimate_of_the_k_sum's_error_in_the_conductance_percent": 0.8}, "PBEsol": {"specific_resistance_fOhm_m2": 0.327, "conductance_per_fOhm_m2": 1.323, "perfect_crystal's_ballistic_conductance_per_fOhm_m2": 2.33, "percent_of_channels_reflected": 43.3, "program's_estimate_of_the_k_sum's_error_in_the_conductance_percent": 0.7}, "LAK": {"specific_resistance_fOhm_m2": 0.305, "conductance_per_fOhm_m2": 1.374, "perfect_crystal's_ballistic_conductance_per_fOhm_m2": 2.36, "percent_of_channels_reflected": 41.9, "program's_estimate_of_the_k_sum's_error_in_the_conductance_percent": 0.7}}, "range_across_methods_as_percent_of_their_mean": 7.1, "resistivity_that_one_such_boundary_across_a_line_every_10_nm_would_add_uOhm_cm": {"r²SCAN": 3.16, "PBEsol": 3.27, "LAK": 3.05}, "copper_calculated_likewise": {"boundary": "Σ21 (4-21)[11-2] symmetric tilt boundary", "specific_resistance_fOhm_m2": {"r²SCAN": 0.105, "PBEsol": 0.104, "LAK": 0.108}, "this_boundary's_over_that": {"r²SCAN": 3.0, "PBEsol": 3.1, "LAK": 2.8}}, "the_boundary": {"about": "In r²SCAN, for the clean boundary in the periodic bicrystal. A bond joins atoms within 3.24 Å. An atom is disturbed if its neighbours lie, as a root mean square, over a tenth of the shortest bond from their places in either grain.", "lattice_constants_A": [3.801, 3.801, 3.801], "energy_J_m2": 1.465, "excess_volume_A3_per_A2": 0.31, "repeat's_area_A2": 33.1, "the_boundary's_plane_is": "a mirror", "disturbed_atoms_per_nm2": 27.2, "net_bonds_missing_per_nm2": 15.1, "shortest_distances_A": {"bicrystal": {"Rh–Rh": 2.42}, "bulk": {"Rh–Rh": 2.69}}}, "its_electrons": {"method": "r²SCAN", "percent_reflected_at_0.15_eV_below_the_Fermi_level_at_it_and_0.15_eV_above": [42, 43, 43], "least_and_most_Bader_charge_e": {"between_the_crystals": {"Rh": [-0.03, 0.03]}, "in_the_lower_crystal": {"Rh": 0.0}}}, "structure": {"repeat_in_the_plane_A": [[4.6548, 0.0, 0.0], [0.0, 7.1103, 0.0]], "lower_crystal": {"fills_the_heights_below_A": 3.264, "vectors_A": [[-4.6548, 0.0, 0.0], [0.0, -7.1103, 0.0], [0.7758, -2.5394, 0.4147]], "atoms_A": [["Rh", 4.267, 4.825, 5.959]]}, "atoms_between_A": [["Rh", 4.266, 5.845, 3.472], ["Rh", 0.387, 3.305, 3.883], ["Rh", 1.162, 0.76, 4.314], ["Rh", 1.934, 5.335, 4.722], ["Rh", 2.714, 2.802, 5.109], ["Rh", 3.489, 0.259, 5.561], ["Rh", 4.256, 4.827, 5.966], ["Rh", 0.385, 2.299, 6.35], ["Rh", 1.161, 6.854, 6.796], ["Rh", 1.936, 4.313, 7.217], ["Rh", 2.701, 1.806, 7.599], ["Rh", 3.489, 6.332, 8.046], ["Rh", 4.268, 3.796, 8.46], ["Rh", 0.363, 1.307, 8.804], ["Rh", 1.185, 5.797, 9.275], ["Rh", 1.916, 3.323, 9.801], ["Rh", 2.688, 0.802, 10.033], ["Rh", 3.542, 5.257, 10.547], ["Rh", 4.237, 2.785, 11.003], ["Rh", 0.353, 0.22, 11.127], ["Rh", 0.944, 4.748, 12.333], ["Rh", 1.911, 2.221, 12.333], ["Rh", 2.63, 6.801, 12.333], ["Rh", 0.353, 0.22, 13.538], ["Rh", 4.237, 2.785, 13.663], ["Rh", 3.542, 5.257, 14.119], ["Rh", 2.688, 0.802, 14.632], ["Rh", 1.916, 3.323, 14.865], ["Rh", 1.185, 5.797, 15.391], ["Rh", 0.363, 1.307, 15.861], ["Rh", 4.268, 3.796, 16.206], ["Rh", 3.489, 6.332, 16.62], ["Rh", 2.701, 1.806, 17.067], ["Rh", 1.936, 4.313, 17.448], ["Rh", 1.161, 6.854, 17.87], ["Rh", 0.385, 2.299, 18.316], ["Rh", 4.256, 4.827, 18.699], ["Rh", 3.489, 0.259, 19.105], ["Rh", 2.714, 2.802, 19.557], ["Rh", 1.934, 5.335, 19.943], ["Rh", 1.162, 0.76, 20.352], ["Rh", 0.387, 3.305, 20.783], ["Rh", 4.266, 5.845, 21.193]], "upper_crystal": {"fills_the_heights_above_A": 21.402, "vectors_A": [[4.6548, 0.0, 0.0], [0.0, 7.1103, 0.0], [-0.7758, 2.5394, 0.4147]], "atoms_A": [["Rh", 0.388, 2.285, 18.292]]}}, "run_times": ["r²SCAN relaxation between two leads, in our DFT code (77 atoms): 10 s on one H200.", "r²SCAN transmission in our DFT code (115 atoms): 207 s on one H200.", "PBEsol transmission in our DFT code (115 atoms): 173 s on one H200.", "LAK transmission in our DFT code (115 atoms): 294 s on one H200."]}